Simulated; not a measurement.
{"fragment": "Co(EtCp)2", "formula": "CoC14H18", "covered_by": "Si*, 24 in the cell, or 16.1 a nm²", "abbreviations": {"EtCp": "ethylcyclopentadienyl, C7H9"}, "face": "CoSi₂(111)", "about": "Part of a network of reactions for the thermal atomic layer deposition of CoSi2 on itself. The slab was cut from the crystal at rev-vdW-DF2's lattice (a = 5.349 Å), and is 10.7 Å thick, with its lowest 50% of atoms held and Si outermost. In rev-vdW-DF2 it had the lowest surface energy of 18 endings of 9 low-index faces that aren't polar, each in its smallest cell, at chemical potentials midway between those of the film's equilibria with its two neighbouring solids. In rev-vdW-DF2's tests of this slab with Cl, CO and an adatom, a finer k-mesh than the energies' moved an energy of adsorption by up to 0.02 eV (1.6%), a wider cell (where the site was the same) by 0.01 eV (1.2%), and more held layers by 0.09 eV (7.5%), where the percentages are of those energies' mean size.", "method": "Plane-wave PAW DFT in our DFT code. rev-vdW-DF2 made the structures and vibrations, from starts that learned potentials proposed, and r²SCAN+rVV10, optB88-vdW and RPBE are single points on those structures. optB88-vdW is close kin to rev-vdW-DF2, so their agreement shows little. RPBE has no dispersion, so it binds large fragments too weakly, to the slab and to each other. A star marks what is adsorbed. Energies are electronic, with no zero-point energy unless they say so. PET-MAD ran with D3 dispersion. The slab is Co48Si96, with its lowest 72 atoms held, in a cell of 1.49 nm² by 32.5 Å, with a dipole correction. Its k-mesh is 2×2 shifted for structures and 3×3 shifted for energies, which are extrapolated from a Gaussian smearing of 0.2 eV. Each energy had a search for lower electronic states. rev-vdW-DF2's also tested for a magnet, and the other methods have spin only where it found one. In a bond or a structure the slab's atoms are marked (s) and the layer's (l), and z is from the slab's highest atom under the layer alone. Atoms count as bonded within 1.22 times the sum of their covalent radii plus 0.1 Å, and hollows of different stacking aren't told apart. Wavenumbers are with the slab held still, so by the reduced mass the stretch of a bond to one of its atoms is too low, by up to about half where that atom is much the lighter. The layer is held still too, so the stretch of a heavy atom's bond to one of its light atoms can be several times too low. The layer serves as the surface. Its atoms stay near their places in the lowest arrangement found in which all touch the slab, and none of the slab's moves by over about 1.8 Å. Each energy is taken against that layer alone. Whatever the equation names is added to the whole layer. Whether such a layer would form, or last at a process's temperature, isn't tested here.", "the_layer_alone_in_rev-vdW-DF2": {"copies_by_their_bonds": {"Si to 1 Si": 12, "Si to 1 Co and 3 Si": 12}, "contacts_of_bonding_length_between_copies": {"Si–Si": 36}}, "known_errors": ["Against 9 binding energies of H, O and small molecules on Ru, Rh and Ir, derived from measurements, the mean absolute error was 0.33 eV (29% of the mean size) in rev-vdW-DF2, 0.49 (43%) in r²SCAN+rVV10, 0.33 (29%) in optB88-vdW and 0.29 (25%) in RPBE. In rev-vdW-DF2, all of them were too strong. RPBE's error is mostly that of NH₃ and two alkanes, which it binds too weakly or not at all. In rev-vdW-DF2, 7 differences between them of over 0.2 eV (0.61 on average) were 25% off, and 100% had the right sign. So rev-vdW-DF2 missed our pass mark (0.2 eV and 25%, with differences under 50% off and 85% right in sign). Trends between faces are barely tested. No measured case had a halogen, a precursor or a large ligand, or was on Mo or a compound.", "In all 26 whole reactions that were checked against tabulated enthalpies (of metal halides, carbonyls and RuO₄), all four methods put the way from the gaseous precursor to the film too far uphill, by a mean 1.6 to 1.9 eV a molecule (47% to 57% of the mean size). Their spread doesn't show this error, and how it's shared among the steps is unknown.", "That check is of clean faces. Among spectators only two values were checked, water's binding among O on Ru and CO's barrier to burning among O on Rh (with 0.44 of a layer, against the measured 0.5), and the mean absolute error was 0.18 eV (20% of the mean size) in rev-vdW-DF2, 0.33 (37%) in r²SCAN+rVV10, 0.18 (21%) in optB88-vdW and 0.27 (30%) in RPBE. These are too few for a pass.", "A lower arrangement may exist. A fragment that is no step's reactant has seldom had such a start.", "Of 161 random states and tops on covered faces, a search twice as long from another seed found one lower by over 0.1 eV for 29 (18%), by 1.12 eV at most, and only a higher one for 25. It found one for 1 of the 2 that had none.", "In 14 random cases with no spin in the narrower cells, VASP's r²SCAN+rVV10 gave the saddles' heights over their two ends within 0.008 eV of this program's on average (1.0% of their mean size), and 0.04 eV at worst."], "search": "The learned potential PET-MAD relaxed 112 starts, and then 96 changes to the lowest. The starts brought the free molecule down onto the layer, so a lower form may lie behind a barrier. Another learned potential relaxed the lowest again, with more starts. DFT relaxed 4 of the proposed structures.", "reaction": "Co(EtCp)2(g) → Co(EtCp)2*", "its_energy_eV": {"covered": {"rev-vdW-DF2": -1.75, "r²SCAN+rVV10": -1.75, "optB88-vdW": -1.85, "RPBE": -0.39, "range": "1.46 eV, 102% of their mean size (0.10 eV without RPBE)", "signs": "agree"}, "clean": {"rev-vdW-DF2": -1.85, "r²SCAN+rVV10": -1.96, "optB88-vdW": -1.95, "RPBE": -0.57}}, "rise_from_the_clean_face_eV": {"rev-vdW-DF2": 0.1, "r²SCAN+rVV10": 0.2, "optB88-vdW": 0.1, "RPBE": 0.18, "range": "0.10 eV, 69% of their mean size (0.10 eV without RPBE)", "signs": "agree"}, "in_rev-vdW-DF2": {"bonded": "C to 1 Si", "bonded_on_the_clean_face": "no bond to the slab", "bonds_to_the_slab_Å": {"C30–Si(l)": [2.05]}, "own_bonds_Å": {"C2–C6": 1.53, "Co1–C9": 2.06, "C6–C9": 1.5, "Co1–C10": 2.04, "C9–C10": 1.43, "Co1–C12": 2.08, "C10–C12": 1.44, "Co1–C14": 2.08, "C12–C14": 1.42, "Co1–C16": 2.03, "C9–C16": 1.44, "C14–C16": 1.44, "C18–C22": 1.53, "Co1–C25": 2.02, "C22–C25": 1.5, "Co1–C26": 2.0, "C25–C26": 1.44, "Co1–C28": 2.02, "C26–C28": 1.43, "C28–C30": 1.49, "Co1–C32": 2.02, "C25–C32": 1.43, "C30–C32": 1.49}, "bader_charge_e": -0.12, "bader_charges_e": {"Co1": 0.67, "C2": 0.03, "C6": 0.07, "C9": -0.08, "C10": -0.12, "C12": -0.1, "C14": -0.1, "C16": -0.12, "C18": 0.03, "C22": 0.07, "C25": -0.08, "C26": -0.11, "C28": -0.12, "C30": -0.41, "C32": -0.14}, "work_function_eV": {"the_layer_alone": 5.13, "with_it": 3.99}, "wavenumbers_cm-1": "18 31 33 48 61 83 87 101 107 129 142 191 202 224 235 250 289 321 354 362 396 401 429 456 488 533 573 587 594 618 627 761 764 773 787 810 820 837 848 860 868 879 895 904 942 966 969 987 1008 1032 1036 1040 1043 1053 1057 1059 1068 1168 1192 1192 1214 1232 1243 1245 1295 1301 1338 1340 1355 1361 1365 1375 1378 1413 1426 1438 1440 1449 1452 1454 1462 2881 2906 2935 2940 2944 2948 2950 3002 3003 3012 3015 3110 3111 3124 3124 3130 3138 3149", "structure_Å": "Co1 0.00 0.00 6.87; C2 -3.78 -0.32 6.37; H3 -3.22 0.24 5.61; H4 -4.63 -0.80 5.87; H5 -4.18 0.40 7.09; C6 -2.90 -1.37 7.05; H7 -3.50 -1.92 7.80; H8 -2.58 -2.13 6.32; C9 -1.68 -0.82 7.74; C10 -0.50 -1.56 8.09; H11 -0.32 -2.60 7.85; C12 0.41 -0.69 8.79; H13 1.39 -0.97 9.16; C14 -0.18 0.60 8.86; H15 0.26 1.48 9.30; C16 -1.45 0.53 8.19; H17 -2.13 1.36 8.04; C18 0.32 3.72 6.54; H19 -0.42 3.89 5.75; H20 -0.21 3.34 7.43; H21 0.76 4.69 6.79; C22 1.40 2.74 6.08; H23 1.91 3.16 5.19; H24 2.18 2.63 6.86; C25 0.89 1.38 5.71; C26 1.65 0.15 5.75; H27 2.67 0.05 6.12; C28 0.81 -0.90 5.26; H29 1.10 -1.94 5.19; C30 -0.36 -0.31 4.55; H31 -1.29 -0.89 4.59; C32 -0.40 1.04 5.19; H33 -1.22 1.74 5.07; Si(l) -0.12 -0.21 2.51"}, "notes": ["Co(EtCp)2* is bound differently on the clean face (no bond to the slab), so the two faces' values are of unlike states."], "doubts": ["Some of these results are doubtful; see the notes after them."], "notes_on_the_results": {"doubts": ["Co(EtCp)2* on the clean face has no bond to the surface, but a Bader charge of +0.62 e in rev-vdW-DF2. The energy of such a transfer of charge depends on the cell's area, and these functionals tend to overstate it."]}, "run_times": ["a search for a fragment's layers with the learned potential PET-MAD (179 atoms): 16,302 s on 16 vCPUs (Intel Xeon).", "anneals by molecular dynamics, and relaxations with a learned potential, and not DFT (168 atoms): 153 s on one shared H100.", "relaxations with a learned potential, and not DFT, 2 runs (168 to 201 atoms): 1 to 46 s each on one shared H100.", "rev-vdW-DF2 relaxation of a slab in our DFT code, 6 runs (168 to 201 atoms): 102 to 1,510 s each on 16 vCPUs (AMD EPYC, Intel Xeon).", "rev-vdW-DF2 single point on a slab in our DFT code, with a search for lower electronic states, 3 runs (168 atoms): 45 to 819 s each on 16 vCPUs (AMD EPYC, Intel Xeon).", "a search for a fragment's poses with the learned potential PET-MAD (201 atoms): 2,497 s on 16 vCPUs (AMD EPYC).", "r²SCAN+rVV10 single point on a slab in our DFT code, with a search for lower electronic states (168 atoms): 731 s on 16 vCPUs (Intel Xeon).", "optB88-vdW single point on a slab in our DFT code, with a search for lower electronic states (168 atoms): 122 s on 16 vCPUs (AMD EPYC).", "RPBE single point on a slab in our DFT code, with a search for lower electronic states (168 atoms): 120 s on 16 vCPUs (AMD EPYC).", "rev-vdW-DF2 single point on a slab in our DFT code, with a search for lower electronic states (201 atoms): 672 s on 32 vCPUs (Intel Xeon).", "rev-vdW-DF2 force constants of an adsorbate by finite differences in our DFT code, 6 runs (201 atoms): 1,102 to 4,647 s each on 16 vCPUs (AMD EPYC, Intel Xeon).", "r²SCAN+rVV10 single point on a slab in our DFT code, with a search for lower electronic states (201 atoms): 211 s on 32 vCPUs (AMD EPYC).", "optB88-vdW single point on a slab in our DFT code, with a search for lower electronic states (201 atoms): 66 s on 32 vCPUs (AMD EPYC).", "RPBE single point on a slab in our DFT code, with a search for lower electronic states (201 atoms): 76 s on 32 vCPUs (Intel Xeon)."]}